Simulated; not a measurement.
{"formula": "InSn4Te5", "space_group": "Immm", "property": "relaxed structure and formation energy", "method": {"name": "r²SCAN+rVV10", "program": "our DFT code"}, "notes": ["A learned potential took the relaxation's first steps, and DFT finished it. No distortion of lower symmetry was looked for, except any that an order of spins or orbitals brings, so the crystal may be unstable against one.", "The values with spin–orbit coupling rest on a further run, with no atom moved. All the others leave it out. In our tests on six compounds, our DFT code and VASP differed by 0.01 eV per atom on average in the coupling's effect on the formation energy.", "The hull is built from a list of measured and predicted phases of these elements, in the same method. Most of those were relaxed by a learned potential and then loosely by DFT, which in a few left the potential's cell as it was.", "The states at the Fermi level are averaged over about 0.1 eV.", "A label such as Sn1 counts that element's sites, in the structure's order.", "The formation energy is relative to fcc In, grey Sn and trigonal Te."], "structure": {"cell": {"a": 4.443, "b": 6.28, "c": 22.412}, "sites": [["In", "2a", 0, 0, 0], ["Sn", "4i", 0, 0, 0.1986], ["Sn", "4i", 0, 0, 0.3996], ["Te", "2d", 0.5, 0, 0.5], ["Te", "4j", 0.5, 0, 0.0993], ["Te", "4j", 0.5, 0, 0.2996]], "relaxed_in": "r²SCAN+rVV10", "before_relaxation": {"source": "a calculated one from the Alexandria database", "space_group": "Immm", "cell": {"a": 4.514, "b": 6.353, "c": 22.626}, "sites": [["In", "2a", 0, 0, 0], ["Sn", "4i", 0, 0, 0.1988], ["Sn", "4i", 0, 0, 0.3994], ["Te", "2d", 0.5, 0, 0.5], ["Te", "4j", 0.5, 0, 0.1004], ["Te", "4j", 0.5, 0, 0.2998]]}}, "values": {"formation_energy_eV_per_atom": -0.297, "energy_above_hull_meV_per_atom": 17, "cohesive_energy_eV_per_atom": 3.2, "band_gap_eV": 0.0, "states_at_fermi_level_per_eV_per_atom": 0.25, "unenhanced_sommerfeld_coefficient_mJ_per_K2_per_mol_of_atoms": 0.59, "density_g_per_cm3": 6.52, "volume_Å3_per_atom": 31.27, "magnetic_order": "none", "formation_energy_with_spin_orbit_eV_per_atom": -0.286, "band_gap_with_spin_orbit_eV": 0.0, "states_at_fermi_level_with_spin_orbit_per_eV_per_atom": 0.26, "dimensions_of_bonding": 3, "is_polar": false, "nearest_neighbours_Å": {"In–Te": 3.14, "Sn–Te": 3.14}, "neighbours": {"In": "6 Te at 3.14 Å [InTe₆ octahedron]", "Sn1": "6 Te (4 at 3.14 and 2 at 3.17 Å) [SnTe₆ octahedron]", "Sn2": "6 Te (2 at 3.14 and 4 at 3.16 Å) [SnTe₆ octahedron]", "Te1": "2 In at 3.14 Å and 4 Sn at 3.16 Å", "Te2": "4 Sn at 3.14 Å and 2 In at 3.14 Å", "Te3": "6 Sn (2 at 3.14, 2 at 3.16 and 2 at 3.17 Å)"}, "lowest_mixture_of_other_formulas": [{"formula": "SnTe", "space_group": "Fm-3m", "share_of_atoms": 0.8, "formation_energy_eV_per_atom": -0.283, "structure_is_from": "the Materials Project"}, {"formula": "InTe", "space_group": "R3m", "share_of_atoms": 0.2, "formation_energy_eV_per_atom": -0.439, "structure_is_by_analogy": true}], "energy_above_that_mixture_meV_per_atom": 17}, "notes_on_the_results": {"notes": ["Through its 6 Te, In shares edges with 2 In and 10 Sn, and corners with 2 In (In–Te–In 180°) and 4 Sn. Through its 6 Te, Sn1 shares edges with 1 In and 11 Sn, and corners with 2 In and 4 Sn (Sn–Te–Sn 179 to 180°). Through its 6 Te, Sn2 shares edges with 4 In and 8 Sn, and corners with 6 Sn (Sn–Te–Sn 179 to 180°).", "Another structure of this formula, one from Alexandria in space group R-3m, is level with the crystal, and has nearly the same volume.", "No moments survive from a start with parallel spins."], "on_the_method": {"known_error": "On compounds with a large volume per atom in our tests, it missed measured formation enthalpies by 0.06 eV per atom and volumes by 1.7% on average. Its competing phases and elements may have used any of our builds. Put on one zero, their energies agreed within 0.13 meV per atom in nine of ten, but about one magnetic run in fifty ended in another state."}}, "run_times": {"relaxation_and_ground_state": ["The learned potential PET-MAD, first guess at the structure, which DFT may not use (10 atoms): 13 s on 4 vCPUs (AMD EPYC).", "Our DFT code, r²SCAN+rVV10 single point, 2 runs (10 atoms): 11 s (120 k-points, light settings) and 12 s (25 k-points, spin-polarised) on 4 vCPUs (AMD EPYC).", "Our DFT code, r²SCAN+rVV10 single point, 2 runs (10 atoms): 8 s (120 k-points, spin-polarised, light settings) and 10 s (336 k-points) on 16 vCPUs (AMD EPYC).", "Our DFT code, r²SCAN+rVV10 relaxation, 2 runs (10 atoms): 13 s (120 k-points, 6 steps) and 13 s (336 k-points, 4 steps) on 16 vCPUs (AMD EPYC).", "Our DFT code, r²SCAN+rVV10 single point with band energies (10 atoms, 200 k-points, bands at 156 k-points): 16 s on 16 vCPUs (AMD EPYC).", "Our DFT code, r²SCAN+rVV10 single point with density of states (10 atoms, 64 k-points, 512-point k-mesh for the density of states): 10 s on 16 vCPUs (AMD EPYC).", "Our DFT code, r²SCAN+rVV10+SOC single point with density of states (10 atoms, 64 k-points, 512-point k-mesh for the density of states): 25 s on 16 vCPUs (AMD EPYC).", "Together these used 28 vCPU-minutes."]}}